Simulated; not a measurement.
{"formula": "Y4MgIn3", "space_group": "I4/mmm", "property": "Bader charges", "method": {"name": "r²SCAN, with Bader's analysis of the density", "program": "our DFT code", "known_error": "In our tests on over 100 crystals, our DFT code's and VASP's mean charges of an element differed by 0.01 e in the median, and by about 0.3 e at most, in perchlorates, where our DFT code's match a calculation with all the electrons."}, "notes": ["Sites are numbered by element in the order of the structure's list, and are given only where an element's atoms differ by 0.05 e or more.", "A Bader charge is not an oxidation state: in a salt it's usually smaller, and in an alloy it also counts how the atoms share the space.", "Our own script averages the atoms' charges, and gives any maximum of the density on a bond between two like atoms of a non-metal or metalloid to those atoms.", "Electrons between the atoms, as in an electride, count as an atom's unless the density has a maximum there."], "structure": {"cell": {"a": 5.307, "c": 15.078}, "sites": [["Y", "8g", 0, 0.5, 0.1253], ["Mg", "2a", 0, 0, 0], ["In", "2b", 0, 0, 0.5], ["In", "4e", 0, 0, 0.2462]], "relaxed_in": "r²SCAN", "starting_structure": "a calculated one from the Alexandria database"}, "values": {"mean_charges_e": {"Y": 1.33, "Mg": 0.07, "In": -1.8}, "charges_of_unlike_sites_e": {"In1": -2.14, "In2": -1.63}, "mean_basin_volumes_Å3": {"Y": 19.5, "Mg": 20.3, "In": 38.1}}, "ground_state": {"method": "r²SCAN", "program": "our DFT code", "energy_above_hull_meV_per_atom": 49, "magnetic_order": "none"}, "run_times": {"this_property": ["Our DFT code, r²SCAN single point with Bader charges (8 atoms, 400 k-points): 17 s on 4 vCPUs (AMD EPYC)."]}}